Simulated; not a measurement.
{"formula": "MgPd5Te", "space_group": "P4/mmm", "property": "relaxed structure and formation energy", "method": {"name": "r²SCAN", "program": "dft", "known_error": "On alloys and other crystals with few anions or none in our tests, it missed measured formation enthalpies by 0.05 eV per atom and volumes by 1.5% on average. Its competing phases and elements may have used one too. Put on one zero, their energies agreed within 0.13 meV per atom in nine of ten, but about one magnetic run in fifty ended in another state."}, "notes": ["A learned potential took the relaxation's first steps, and DFT finished it. No distortion of lower symmetry was looked for, except any that an order of spins or orbitals brings, so the crystal may be unstable against one.", "The values with spin–orbit coupling rest on a further run, with no atom moved. All the others leave it out.", "The hull is built from a list of measured and predicted phases of these elements, in the same method. Most of those were relaxed by a learned potential and then loosely by DFT, which in a few left the potential's cell as it was.", "In our tests the cohesive energies of 22 transition metals missed by 0.4 eV per atom on average, and a compound carries its elements' errors in proportion.", "The states at the Fermi level are averaged over about 0.1 eV.", "A label such as Pd1 counts that element's sites, in the structure's order.", "Our list of phases has no other structure of this formula, so none was compared."], "structure": {"cell": {"a": 4.028, "c": 7.32}, "sites": [["Mg", "1a", 0, 0, 0], ["Pd", "1c", 0.5, 0.5, 0], ["Pd", "4i", 0, 0.5, 0.2618], ["Te", "1d", 0.5, 0.5, 0.5]], "relaxed_in": "r²SCAN", "before_relaxation": {"source": "a calculated one, made by putting other elements into a structure from the Materials Project or the Crystallography Open Database and relaxing it with the learned potential PET-OMat", "space_group": "P4/mmm", "cell": {"a": 4.062, "c": 7.356}, "sites": [["Mg", "1a", 0, 0, 0], ["Pd", "1c", 0.5, 0.5, 0], ["Pd", "4i", 0, 0.5, 0.2637], ["Te", "1d", 0.5, 0.5, 0.5]]}}, "values": {"formation_energy_eV_per_atom": -0.465, "energy_above_hull_meV_per_atom": 0, "cohesive_energy_eV_per_atom": 3.96, "band_gap_eV": 0.0, "states_at_fermi_level_per_eV_per_atom": 0.31, "unenhanced_sommerfeld_coefficient_mJ_per_K2_per_mol_of_atoms": 0.73, "density_g_per_cm3": 9.56, "volume_Å3_per_atom": 16.97, "magnetic_order": "none", "formation_energy_with_spin_orbit_eV_per_atom": -0.456, "band_gap_with_spin_orbit_eV": 0.0, "states_at_fermi_level_with_spin_orbit_per_eV_per_atom": 0.31, "dimensions_of_bonding": 3, "is_polar": false, "nearest_neighbours_Å": {"Pd–Te": 2.66, "Mg–Pd": 2.78, "Pd–Pd": 2.78}, "neighbours": {"Mg": "12 Pd (8 at 2.78 and 4 at 2.85 Å) [cuboctahedron]", "Pd1": "8 Pd at 2.78 Å and 4 Mg at 2.85 Å [cuboctahedron]", "Pd2": "2 Te at 2.66 Å, 2 Mg at 2.78 Å and 6 Pd (2 at 2.78 and 4 at 2.85 Å)", "Te": "8 Pd at 2.66 Å [TePd₈ cube]"}, "lowest_mixture_of_other_formulas": [{"formula": "MgPd3", "space_group": "I4/mmm", "share_of_atoms": 0.429, "formation_energy_eV_per_atom": -0.471, "structure_is_from": "the Materials Project"}, {"formula": "MgPd8Te2", "space_group": "C2/m", "share_of_atoms": 0.393, "formation_energy_eV_per_atom": -0.371, "structure_is_from": "Alexandria"}, {"formula": "Pd3Te2", "space_group": "R32", "share_of_atoms": 0.179, "formation_energy_eV_per_atom": -0.398, "structure_is_from": "OQMD"}], "energy_above_that_mixture_meV_per_atom": -46}, "notes_on_the_results": {"notes": ["The formation energy is relative to hcp Mg, fcc Pd (ferromagnetic in r²SCAN, unlike the real metal; the moments lower it by about 10 meV per atom) and trigonal Te.", "The relaxed crystal is itself among the listed phases, one from OQMD.", "No lower state came from starting with parallel spins."]}, "run_times": {"relaxation_and_ground_state": ["The learned potential PET-MAD, first guess at the structure, which DFT may not use (7 atoms): 13 s on 4 vCPUs (AMD EPYC).", "r²SCAN single point, 5 runs (7 atoms): from 8 s (294 k-points, light settings) to 14 s (294 k-points, spin-polarised, light settings) on 4 vCPUs (AMD EPYC), summing to 55 s.", "r²SCAN relaxation (7 atoms, 405 k-points, 6 steps): 19 s on 4 vCPUs (AMD EPYC).", "r²SCAN single point with band energies (7 atoms, 384 k-points, bands at 175 k-points): 12 s on 4 vCPUs (AMD EPYC).", "r²SCAN single point with density of states (7 atoms, 144 k-points, 1,152-point k-mesh for the density of states): 15 s on 4 vCPUs (AMD EPYC).", "r²SCAN+SOC single point with density of states (7 atoms, 144 k-points, 1,152-point k-mesh for the density of states): 20 s on 16 vCPUs (AMD EPYC).", "Together these used 13 vCPU-minutes."]}}